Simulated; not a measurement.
{"formula": "HgZnS2", "space_group": "Cm", "property": "point defect", "of": {"defect": "Hg on Zn's site", "site": ["Zn", "2a", 0.4916, 0, 0.4785]}, "method": {"name": "r²SCAN supercell at one k-point, searched from several starting structures in PBEsol, corrected for its size, and set against HSE06's band edges", "program": "VASP 6.6.1, with our DFT code for the band edges and the permittivity, and pydefect 0.10.1 for the correction"}, "notes": ["An electron that might trap itself beside it wasn't sought. Only the nearest neighbours are listed, so longer bonds may be left out."], "caution": "The crystal's structure or ground state is in some doubt; see the notes after the results.", "values": {"host_band_gap_eV": 1.52, "stable_charges": [0], "transition_levels": [], "formation_energy_with_fermi_level_at_valence_band_top_eV": {"+2": 0.29, "0": 0.13}, "formation_energy_with_fermi_level_in_mid_gap_eV": 0.13, "growth_for_these_energies": {"favours_the_defect": "most", "chemical_potentials_from_elements_at_0_K_eV": {"Hg": 0.0, "Zn": -1.48}, "in_equilibrium_with": ["the phases into which the crystal would decompose, in its place", "solid HgS from the Materials Project", "solid ZnS from the Materials Project"]}}, "structure": {"cell": {"a": 13.21, "b": 3.96, "c": 6.98, "beta": 99.4}, "sites": [["Hg", "2a", 0, 0, 0], ["Hg", "2a", 0.2428, 0, 0.7271], ["Zn", "2a", 0.4916, 0, 0.4785], ["Zn", "2a", 0.7483, 0, 0.2392], ["S", "2a", 0.1968, 0, 0.0686], ["S", "2a", 0.4386, 0, 0.7799], ["S", "2a", 0.6703, 0, 0.5165], ["S", "2a", 0.9279, 0, 0.317]], "relaxed_in": "r²SCAN", "starting_structure": "a calculated one from the Alexandria database"}, "ground_state": {"method": "r²SCAN", "program": "our DFT code", "energy_above_hull_meV_per_atom": 29, "magnetic_order": "none"}, "notes_on_the_results": {"notes": ["Charges from +2 to −2 were calculated, in a supercell of 48 atoms whose images lie 10.6 Å apart. There, at one mean-value k-point, away from Γ, VASP relaxed 18 defect structures with PBEsol, and then, with r²SCAN, the best at each charge that the defect held. A relaxation stops, often at its first step in the second functional, once it is predicted to gain under 4 meV more in the first or 8 meV in the second, and that gain is counted. One that runs out of steps may have up to 50 meV left. The size correction (after Kumagai and Oba) uses a static permittivity of 12.5 to 16.0 by axis. Of two sites it is on the one that is lowest at a charge of 0, by 0.00 eV in PBEsol. Its other charges were started only there, and on another site its levels may differ.", "Aligned by the mean electrostatic potential, HSE06's valence-band top lies 0.38 eV below r²SCAN's, and its conduction-band bottom 0.24 eV above r²SCAN's, whose gap is 0.90 eV with the supercell's settings. These values leave out spin–orbit coupling, which hardly changes the ground state's gap. Unless it is said below, a deep level stays put while those edges move, so its depth changes by that edge's shift.", "The defect is neutral at every Fermi level, with no level in the gap. No positive state was found to be stable in the gap (though the crossing (+2/0) lies only 0.08 eV inside the valence band).", "At a charge of 0, it has 4 S at 2.53 Å, where Zn had 4 S at 2.32 to 2.36 Å.", "At a charge of +2 it or the atoms near it can rearrange, but the best such structure that was found misses being stable by 0.16 eV where it comes nearest: it has 3 S at 2.37 to 2.75 Å, where Zn had 4 S at 2.32 to 2.36 Å (of which 1 S is now 2.92 Å away), and lies 1.0 Å off the site, and one S atom has moved 1.1 Å off its site, and two S have formed a bond of 2.10 Å.", "These energies put the crystal 29 meV per atom above its competing phases of other formulas, which is within the functional's error, so it is taken as level with them, which narrows the chemical potentials' range or fixes them.", "The remaining notes are on the crystal's structure and ground state.", "Without spin–orbit coupling, a narrow gap in r²SCAN of a compound of Sb, Te, Hg or Tl can be too wide as well as too narrow."], "on_the_method": {"known_error": "This sort of defect wasn't checked systematically, but donors' levels deeper than 0.1 eV were 0.4 eV from measured ones on average, and anion vacancies' 0.6 eV; formation energies were 0.5 eV off for Schottky and Frenkel pairs, nearly all in halides, and a like calculation of neutral oxygen vacancies was 0.8 eV off."}}, "run_times": {"this_property": ["Our DFT code, r²SCAN single point (8 atoms, 60 k-points): 12 s on 4 vCPUs (Intel Xeon).", "Our DFT code, HSE06 single point (8 atoms, 80 k-points): 56 s on 16 vCPUs (Intel Xeon).", "Our DFT code, r²SCAN single point with band energies (8 atoms, 135 k-points, bands at 4 k-points): 21 s on 4 vCPUs (Intel Xeon).", "Our DFT code, r²SCAN DFPT Γ-point phonons, permittivity and Born charges with their ground state (8 atoms, 128 k-points, further k-points of its own for the field's response): 67 s on 16 vCPUs (AMD EPYC).", "pydefect, finite-size charge corrections, 14 runs: 2 to 3 s each on 4 vCPUs, summing to 36 s.", "Its runs, timed or not, include those on the perfect crystal, and any on an element, but not those behind its hull of competing phases."]}}